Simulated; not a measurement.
{"formula": "TaFeGa", "space_group": "Imma", "property": "optical response and colour of a metal", "method": {"name": "r²SCAN", "program": "dft", "known_error": "In our tests on 21 metals, its reflectance near 633 nm missed the measured one by 4 percentage points in the median, but by 19 to 28 in copper, TiN and AuAl₂, and in an earlier test by 38 in VN."}, "notes": ["The spectrum is that of independent particles, without local fields or spin–orbit coupling. The free electrons' damping isn't calculated, but taken as 0.1 eV. The transitions between bands are smeared by 0.1 eV, and their lifetimes, which would smooth peaks and dips, are left out.", "A reflectance is a flat surface's at normal incidence, and the colour is that of its mirror reflection in daylight. They and ε are means over polarisations. The film is free-standing and has that mean ε, and the sunlight is AM1.5G. The sphere is far smaller than the wavelength, and a value for a range is a mean over photon energy.", "These are the figures of the magnetic order that is given, and can change much with that order. The plasma energy and colour can be far off if the moments are false.", "The lowest plasmon is taken as the first energy at which ε₁ rises through zero with an ε₂ under 2, or under 5 if that zero is sharp. The strongest peak of energy loss can lie far higher. Over 8 eV ε₁ often grazes zero, so the plasmon can be many eV wide, and another zero could have counted. Its energy hasn't been tested against measurement.", "The remaining notes are on the crystal's structure and ground state.", "r²SCAN puts the magnetic metals Cr, Fe and Co too low in energy beside many of their compounds, so one that has been made can seem unstable, most of all where that element is among its competing phases.", "r²SCAN can give a metal moments that are too large, or that the real one lacks, and can choose the wrong order."], "caution": "The crystal's structure or ground state is in some doubt; see the notes after the results.", "values": {"unscreened_plasma_energy_of_free_electrons_eV": 3.62, "least_unscreened_plasma_energy_over_polarisations_eV": 3.39, "polarisation_of_plasmon_and_onset": "along b", "lowest_plasmon_eV": 19.05, "interband_onset_eV": null, "reflectance_percent": {"450 nm": 48, "550 nm": 50, "633 nm": 54, "650 nm": 54}, "permittivity_at_633_nm": {"ε1": 0.88, "ε2": 21}, "interband_ε2": {"0.5 eV": 61, "0.75 eV": 44, "1 eV": 35, "1.25 eV": 30, "1.5 eV": 26, "2 eV": 21, "3 eV": 15, "5 eV": 10}, "colour_CIELAB": {"L*": 77, "a*": 2, "b*": 3, "C*": 3}, "sunlight_absorbed_by_an_opaque_piece_percent": 44, "daylight_through_a_10_nm_film_percent": 24, "width_of_hyperbolic_range_eV": 0.0, "absorption_of_a_small_sphere_in_water_um2_per_um3": {"400 to 700 nm": 14, "700 to 1350 nm": 5.0}, "mean_interband_ε2_from_800_to_2500_nm": 37}, "structure": {"cell": {"a": 4.873, "b": 5.005, "c": 6.984}, "sites": [["Ta", "4e", 0, 0.25, 0.625], ["Fe", "4c", 0.25, 0.25, 0.25], ["Ga", "4a", 0, 0, 0]], "relaxed_in": "r²SCAN", "starting_structure": "a calculated one from the Alexandria database"}, "ground_state": {"method": "r²SCAN", "program": "dft", "energy_above_hull_meV_per_atom": 4, "magnetic_order": "ferromagnetic", "kind_of_order_is_decided_in_this_method": false}, "notes_on_the_results": {"notes": ["The free electrons' plasma energy is 3.62 eV (3.4 along a, 3.8 along b and 3.6 along c). The plasmon is given for light polarised along b, where the crystal conducts best. That polarisation's ε₁ first rises through zero at 1.16 eV, but with an ε₂ of 30 that is too damped to count as a plasmon. The lowest zero that is sharp, or has little loss, is the plasmon at 19.05 eV.", "For light polarised along b, the ε₂ of the transitions between bands is already over 1 at 0.3 eV, the lowest energy that is looked at, so no onset is given. A clear window, in which it stays under 1 just above the plasmon, is looked for only where the plasmon lies under 5 eV.", "The absorption of a small sphere of it in water has no strong, clear peak between 0.5 and 5 eV, but rises to 47 μm² per μm³ by 5 eV. The sphere's plasmon needs ε₁ near −3.5 and a small ε₂.", "From 5.31 eV to 7.62 eV, ε₁ is negative for one polarisation and positive for another, and that is the widest of several such stretches. But to count as hyperbolic it has to be larger in size than ε₂ in both, and no such range is 0.05 eV wide. Within that stretch it comes nearest at 7.00 eV, where ε is −1.4 + 8.2i along a, 1.1 + 7.8i along b and 0.14 + 7.9i along c.", "The remaining notes are on the crystal's structure and ground state.", "The magnetic order is undecided, since the lowest states are too close to rank with confidence."]}, "run_times": {"this_property": ["r²SCAN single point with independent-particle optics (6 atoms, 1,152 k-points, 576-point k-mesh for the optics, 93 bands, k·p interpolation between the k-points, spin-polarised): 53 s on 16 vCPUs (AMD EPYC)."]}}